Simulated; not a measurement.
{"formula": "La3CoGe2", "space_group": "Pnma", "property": "Bader charges", "method": {"name": "r²SCAN, with Bader's analysis of the density", "program": "our DFT code", "known_error": "In our tests on over 100 crystals, our DFT code's and VASP's mean charges of an element differed by 0.01 e in the median, and by about 0.3 e at most, in perchlorates, where our DFT code's match a calculation with all the electrons."}, "notes": ["Sites are numbered by element in the order of the structure's list, and are given only where an element's atoms differ by 0.05 e or more.", "A Bader charge is not an oxidation state: in a salt it's usually smaller, and in an alloy it also counts how the atoms share the space.", "Our own script averages the atoms' charges, and gives any maximum of the density on a bond between two like atoms of a non-metal or metalloid to those atoms.", "Electrons between the atoms, as in an electride, count as an atom's unless the density has a maximum there.", "The remaining notes are on the crystal's structure and ground state.", "r²SCAN puts the magnetic metals Cr, Fe and Co too low in energy beside many of their compounds, so one that has been made can seem unstable, most of all where that element is among its competing phases.", "r²SCAN can give a metal moments that are too large, or that the real one lacks, and can choose the wrong order."], "caution": "The crystal's structure or ground state is in some doubt; see the notes after the results.", "structure": {"cell": {"a": 12.225, "b": 4.359, "c": 11.809}, "sites": [["La", "4c", 0.0569, 0.25, 0.1304], ["La", "4c", 0.2224, 0.25, 0.7995], ["La", "4c", 0.3809, 0.25, 0.057], ["Co", "4c", 0.133, 0.25, 0.37], ["Ge", "4c", 0.3027, 0.25, 0.4927], ["Ge", "4c", 0.4751, 0.25, 0.8162]], "relaxed_in": "r²SCAN", "starting_structure": "a calculated one from the Alexandria database"}, "values": {"mean_charges_e": {"La": 1.28, "Co": -0.67, "Ge": -1.59}, "charges_of_unlike_sites_e": {"La1": 1.35, "La2": 1.22, "La3": 1.28, "Ge1": -1.68, "Ge2": -1.5}, "mean_basin_volumes_Å3": {"La": 25.4, "Co": 18.8, "Ge": 31.1}}, "ground_state": {"method": "r²SCAN", "program": "our DFT code", "energy_above_hull_meV_per_atom": 62, "magnetic_order": "ferrimagnetic", "kind_of_order_is_decided_in_this_method": false}, "notes_on_the_results": {"notes": ["The remaining notes are on the crystal's structure and ground state.", "The magnetic order is undecided, since the lowest states are too close to rank with confidence."]}, "run_times": {"this_property": ["Our DFT code, r²SCAN single point with Bader charges (24 atoms, 160 k-points, spin-polarised): 2.4 min on 16 vCPUs (AMD EPYC)."]}}